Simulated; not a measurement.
{"material": "amorphous Si₈₉H₁₁ at 2.263 g/cm³", "nominal_atomic_percent": {"H": 11.0, "Si": 89.0}, "how_its_cells_were_made": "Learned potentials (NEPs) cooled 6 melts of about 109 atoms (starting temperature 2000 to 2200 K) at 4.6 to 300 K/ps, at the stated density. Of several coolings of each, the amorphous one of lowest energy was annealed by the learned potential PET-MAD. The amorphous ones were 4 from NEP89 and 2 from the NEP fitted to PBEsol. VASP, in r²SCAN+rVV10 without spin, then relaxed each glass's atoms at 0 K. Springs hindered gas molecules from forming while it was hot. The density is an input. So fast a quench leaves far more dangling bonds than a real film has, and the composition may really crystallise or unmix.", "cells": 6, "density": {"method": "It's an input.", "g_per_cm3": 2.26}, "pressure": {"method": "The static pressure at that density, in r²SCAN+rVV10 by our DFT code.", "known_error": "It was within 1.5 GPa of VASP's in 19 films. It depends on the quench, and isn't a prediction of a deposited film's stress.", "gpa": 2.2}, "thermal_conductivity": {"method": "Calculated by the harmonic theory of Allen and Feldman, in r²SCAN+rVV10 without spin, by our plane-wave PAW DFT code. That relaxed each cell's atoms again at its volume, to 0.003 eV/Å, and found its force constants by perturbation theory, at 500 eV and the k-point (¼, ¼, ¼). They were interpolated to 4×4×4 wavevectors, with the long-ranged forces of the Born charges. Those forces are left out in cells 1, 2, 3, 4 and 6, where the filled and empty levels at that k-point, which may be a defect's, lie within 0.5 eV, and the levels there are smeared by 0.05 eV. A mode's diffusivity sums its couplings to the others by the heat flux, and we gave that sum's delta function a Gaussian's standard deviation of 1.1 meV, which is four spacings of the lower half of the modes. The modes have Bose–Einstein statistics, and the structure is frozen at every temperature. Anharmonicity, the long free paths of sound waves, any electrons' heat and a film's interfaces are left out.", "known_error": "It failed its check, and can read far too low. For 17 films of silicon nitride, silicon and carbon at room temperature, it gave a median 0.7 of the measured value, and 0.4 to 1.0 for eight in ten. It told them apart no better than one constant does. Hydrogenated silicon came out at a third of the measured value, and a bulk diamond-like carbon at under a tenth. Three carbon films read 0.8 to 1.5 at room temperature, and 0.4 to 0.9 at 100 K.", "numerical_tests": "In tests on ten networks' cells, more k-points moved the value at 300 K by 1% or less, and the Born charges' forces by up to 3%. Twice the atoms raised silicon's by 11%. VASP's force constants, with our own sum, agreed within about 1% in one cell.", "cautions": ["Some of these results are doubtful; see the notes after them."], "at_300_k_w_per_m_k": 0.701, "its_standard_error_over_the_cells": 0.005, "by_cell_at_300_k_w_per_m_k": {"1": 0.706, "2": 0.719, "3": 0.69, "4": 0.709, "5": 0.693, "6": 0.687}, "thermal_diffusivity_at_300_k_mm2_per_s": 0.412, "by_temperature_w_per_m_k": {"100 K": 0.426, "150 K": 0.554, "200 K": 0.629, "250 K": 0.673, "300 K": 0.701, "400 K": 0.732, "500 K": 0.747, "600 K": 0.756}, "notes_on_the_results": {"cautions": ["In cells 1, 2 and 5, halving or doubling the Gaussian changes the value at 300 K by 10 to 13%.", "In every cell, halving or doubling the Gaussian changes the value at 100 K by 12 to 19%."]}}, "minimum_thermal_conductivity": {"method": "Cahill and Pohl's formula, for comparison, with the speeds of sound from Voigt's averages of VASP's r²SCAN+rVV10 elastic constants. For those a learned potential proposed how the ions follow a strain.", "known_error": "For 17 films, the value at 300 K was a median 0.75 of the measured one, and 0.55 to 1.5 for eight in ten. It told them apart no better than one constant does.", "longitudinal_and_transverse_speeds_km_per_s": [7.55, 4.3], "at_300_k_w_per_m_k": 1.1, "at_high_temperature_w_per_m_k": 1.3}, "thermodynamics": {"method": "Our harmonic sums over the same r²SCAN+rVV10 modes of our DFT code, at constant volume.", "known_error": "They weren't checked against measurements. They leave out anharmonicity, expansion, the glass transition and the configurational entropy.", "heat_capacity_j_per_g_k": {"100 K": 0.299, "150 K": 0.467, "200 K": 0.596, "250 K": 0.688, "300 K": 0.752, "400 K": 0.831, "500 K": 0.874, "600 K": 0.902}, "vibrational_entropy_at_300_k_j_per_k_and_mole_of_atoms": 19.0, "zero_point_energy_mev_per_atom": 75.2}, "vibrations": {"method": "Our sums over the same harmonic r²SCAN+rVV10 modes and Allen–Feldman diffusivities of our DFT code, with the cells pooled. A participation ratio is 1 where all atoms share a mode's energy equally.", "known_error": "They weren't checked against measurements. In four cells of various glasses, VASP's wavenumbers agreed within about 5 cm⁻¹ (root mean square). So small a cell describes the lowest band poorly, and overstates a localised mode's participation ratio.", "columns": ["per cent of the modes", "their mean diffusivity in mm²/s", "per cent of the conductivity at 300 K", "their mean participation ratio at Γ", "per cent of the infrared intensity at Γ, by the Born charges of cell 5"], "by_wavenumber_per_cm": {"0 to 100": [4.7, 1.339, 20.1, 0.47, 0.2], "100 to 200": [26.3, 0.538, 43.6, 0.52, 3.6], "200 to 300": [9.2, 0.627, 16.4, 0.4, 3.2], "300 to 400": [14.7, 0.322, 12.1, 0.43, 3.7], "400 to 500": [24.0, 0.127, 6.8, 0.34, 7.2], "500 to 600": [12.2, 0.039, 0.9, 0.15, 8.8], "600 to 700": [3.9, 0.015, 0.1, 0.03, 32.4], "700 to 800": [0.9, 0.001, 0.0, 0.02, 13.0], "800 to 900": [0.3, 0.002, 0.0, 0.02, 0.0], "900 to 1000": [0.2, 0.0, 0.0, 0.01, 0.0], "1800 to 1900": [0.1, 0.0, 0.0, 0.01, 0.0], "1900 to 2000": [0.1, 0.0, 0.0, 0.01, 0.0], "2000 to 2100": [0.9, 0.001, 0.0, 0.01, 19.0], "2100 to 2200": [2.4, 0.002, 0.0, 0.01, 9.0], "2200 to 2300": [0.2, 0.001, 0.0, 0.01, 0.0]}}, "run_times": ["r²SCAN+rVV10 relaxation, perturbation theory and Allen–Feldman sums in our DFT code, 5 runs (108 to 109 atoms): 1,542 to 1,786 s each on 16 vCPUs (AMD EPYC).", "r²SCAN+rVV10 relaxation, perturbation theory with a field and Allen–Feldman sums in our DFT code (109 atoms): 1,754 s on 16 vCPUs (AMD EPYC)."]}